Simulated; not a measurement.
{"material": "amorphous Hf₇₅Sr₂₅ oxynitride with 18% N", "family": "amorphous high-κ oxides", "design": {"base": "Hf", "second": "Sr", "second_percent": 25, "third": null, "third_percent": 0, "fourth": null, "fourth_percent": 0, "nitrogen": 18}, "nominal_atomic_percent": {"Hf": 28.79, "N": 11.09, "O": 50.53, "Sr": 9.6}, "method": "One cell of this glass, which learned potentials quenched from the melt and DFT then relaxed. One cell's values scatter about the glass's. Springs kept the hot anions from pairing. So fast a quench leaves more disorder than a real glass has, and the composition may really crystallise or unmix. VASP then calculated the cells in r²SCAN+rVV10 at one k-point, without spin. A cell counts as relaxed if no force is over 0.15 eV/Å. A learned potential proposes how the ions follow a strain or a field, and directions in which it slides are pinned. That can leave one cell's modulus a fifth too high. The moduli are Voigt's averages, an upper bound. Neighbours are counted within 1.32 times the cation's usual distance to its three nearest anions, and their means are over the cations. The mean bond length averages each kind of bond's median. The formation energy is from the elements' crystals and molecules, whose runs had their own cutoff and k-meshes, with no correction. The electrons' responses are plain r²SCAN's. The spectrum is of independent electrons on a finer mesh, with the empty bands raised by HSE06's shift. Tauc's line is fitted where α is 30,000 to 200,000 per cm, and no gap is given where it ends well below the cells' lowest transitions. The index is at 633 nm, from ε∞ in a finite field, with that spectrum's dispersion.", "check_against_measurements": {"summary": "Against measurements on dense films and bulk glasses of oxides and oxynitrides, this method's mean error, and its root-mean-square error in a change, were: density 1% low and 5% (45 cases); Young's modulus 18% low and 21% (29 cases); index 1% high and 3% (34 cases); dielectric constant κ 3% low and 37% (76 cases); Tauc gap 13% low and 23% (31 cases, and 1 with no value). Over amorphous materials of all sorts, they were 1% high and 2% for 50 bond lengths, and 1% high and 13% for 53 coordination numbers. No formation energy or thermal conductivity was compared.", "properties": {"density": {"bar": "met", "least_change_taken_as_resolved": "12%"}, "Young's modulus": {"bar": "missed, with an error in a change of 21% (23% among films), against a bar of 11% and 64% for predicting no change", "least_change_taken_as_resolved": "26%"}, "refractive index": {"bar": "missed, with an error in a change of 4.1% among films, against a bar of 3.5% and 19% for predicting no change", "least_change_taken_as_resolved": "7%"}, "dielectric constant κ": {"bar": "missed, with an error in a change of 37% (45% among films), against a bar of 15% and 90% for predicting no change", "least_change_taken_as_resolved": "57%"}, "Tauc gap": {"bar": "missed, with an error in a change of 23%, against a bar of 9% and 39% for predicting no change", "least_change_taken_as_resolved": "26%"}, "mean bond length": {"bar": "missed, with an error in a change of 2.7% among films, against a bar of 2% and 22% for predicting no change", "least_change_taken_as_resolved": "4%"}, "mean coordination number": {"bar": "missed, with an error in a change of 13% (15% among films), against a bar of 10% and 69% for predicting no change", "least_change_taken_as_resolved": "17%"}}}, "atoms_in_the_cell": {"Hf": 28, "N": 10, "O": 50, "Sr": 9}, "density_g_per_cm3": 8.358, "youngs_modulus_gpa": 112.782, "mean_coordination": 6.378, "mean_bond_length_angstrom": 2.269, "formation_energy_ev_per_atom": -3.32, "static_dielectric_constant": 21.497, "refractive_index": 2.123, "tauc_gap_ev": 3.912, "bulk_modulus_gpa": 100.553, "shear_modulus_gpa": 42.946, "electronic_dielectric_constant": 4.324, "hse06_gap_between_levels_at_gamma_ev": 3.82, "failures": [], "structure_from_the_learned_potential": {"cubic_cell_side_angstrom": 11.046, "positions_angstrom": {"Hf": [[1.36, 5.065, 4.522], [8.505, 8.962, 1.619], [7.013, 7.487, 10.443], [8.439, 8.87, 7.516], [0.23, 4.867, 1.437], [0.798, 2.367, 6.692], [10.152, 10.917, 3.725], [7.399, 8.87, 4.708], [4.71, 10.193, 0.466], [10.365, 7.669, 4.253], [1.967, 7.332, 6.912], [8.264, 4.215, 10.707], [9.781, 3.087, 4.333], [5.435, 4.12, 10.694], [0.46, 10.365, 8.938], [1.686, 10.272, 5.874], [6.601, 3.982, 5.188], [10.916, 3.058, 9.532], [7.75, 5.632, 2.607], [5.131, 7.316, 2.054], [4.588, 4.226, 2.49], [4.371, 1.536, 5.643], [10.51, 1.31, 1.029], [10.667, 6.93, 9.876], [8.883, 1.062, 6.751], [4.155, 9.86, 3.844], [5.758, 1.899, 8.558], [4.828, 7.265, 5.762]], "N": [[6.785, 5.576, 9.964], [7.009, 7.313, 1.45], [10.059, 2.3, 7.878], [10.622, 1.177, 5.276], [8.364, 4.684, 4.332], [3.17, 8.855, 5.54], [6.862, 2.829, 10.004], [5.518, 8.262, 3.98], [0.07, 3.988, 5.665], [10.017, 4.889, 9.744]], "O": [[8.192, 10.217, 3.352], [0.335, 6.222, 3.158], [8.864, 7.733, 5.743], [5.761, 5.656, 3.383], [3.651, 8.751, 2.053], [7.165, 8.996, 9.045], [0.446, 6.699, 5.683], [9.536, 10.657, 0.809], [4.261, 0.792, 7.436], [5.315, 2.913, 3.99], [1.563, 3.195, 8.459], [0.474, 0.88, 10.264], [2.94, 10.161, 10.573], [5.523, 0.05, 4.708], [10.39, 8.952, 2.637], [0.3, 3.618, 3.086], [0.142, 9.469, 4.898], [6.405, 8.439, 6.512], [4.34, 0.178, 2.175], [9.329, 2.413, 10.903], [6.831, 10.09, 0.978], [1.274, 6.465, 8.559], [1.463, 0.487, 7.478], [0.95, 6.424, 0.42], [3.898, 7.272, 7.72], [0.654, 0.353, 2.43], [0.546, 8.776, 10.097], [0.841, 3.11, 0.538], [2.967, 5.999, 5.538], [6.782, 4.166, 1.435], [2.866, 0.36, 4.629], [4.326, 3.347, 9.247], [8.426, 10.246, 5.905], [8.016, 2.374, 5.466], [4.265, 2.933, 1.028], [2.775, 4.446, 3.145], [5.588, 2.899, 6.685], [9.639, 10.404, 8.261], [4.37, 5.7, 1.001], [5.267, 0.417, 9.994], [9.537, 7.437, 8.287], [5.085, 8.215, 10.875], [9.352, 1.651, 2.791], [9.298, 4.996, 1.41], [5.802, 5.54, 6.128], [9.063, 7.834, 10.986], [2.721, 2.786, 5.709], [7.223, 0.761, 7.85], [8.474, 7.547, 3.364], [1.21, 9.074, 7.492]], "Sr": [[7.931, 0.282, 10.142], [9.574, 5.421, 6.987], [3.644, 4.453, 7.327], [2.844, 1.665, 10.147], [4.903, 9.631, 8.158], [1.299, 9.234, 1.268], [2.343, 1.987, 2.861], [6.705, 1.088, 2.712], [2.998, 7.119, 10.232]]}}, "structure_relaxed_by_dft": {"cubic_cell_side_angstrom": 11.015, "positions_angstrom": {"Hf": [[1.386, 4.953, 4.587], [8.49, 8.931, 1.61], [7.021, 7.462, 10.399], [8.396, 8.84, 7.491], [0.35, 4.854, 1.534], [0.772, 2.365, 6.691], [10.087, 10.848, 3.751], [7.399, 8.801, 4.676], [4.723, 10.166, 0.456], [10.362, 7.596, 4.273], [1.952, 7.333, 6.883], [8.286, 4.202, 10.696], [9.726, 3.064, 4.343], [5.445, 4.084, 10.66], [0.422, 10.333, 8.91], [1.666, 10.277, 5.87], [6.548, 4.017, 5.142], [10.918, 3.035, 9.539], [7.772, 5.606, 2.574], [5.124, 7.308, 2.024], [4.527, 4.246, 2.459], [4.313, 1.61, 5.58], [10.477, 1.295, 1.057], [10.647, 6.88, 9.856], [8.849, 1.032, 6.735], [4.137, 9.86, 3.843], [5.754, 1.917, 8.482], [4.806, 7.259, 5.754]], "N": [[6.817, 5.549, 9.951], [7.011, 7.303, 1.451], [10.045, 2.214, 7.911], [10.594, 1.138, 5.301], [8.337, 4.68, 4.312], [3.172, 8.876, 5.549], [6.876, 2.814, 9.934], [5.495, 8.248, 3.967], [10.996, 3.979, 5.707], [9.989, 4.855, 9.672]], "O": [[8.121, 10.175, 3.321], [0.375, 6.165, 3.205], [8.859, 7.676, 5.749], [5.756, 5.617, 3.374], [3.641, 8.758, 2.049], [7.123, 8.987, 9.029], [0.461, 6.616, 5.703], [9.516, 10.601, 0.793], [4.178, 0.882, 7.401], [5.217, 2.926, 3.974], [1.578, 3.191, 8.436], [0.5, 0.844, 10.272], [2.978, 10.03, 10.453], [5.469, 0.124, 4.706], [10.341, 8.91, 2.651], [0.315, 3.544, 3.158], [0.184, 9.397, 4.869], [6.412, 8.436, 6.489], [4.315, 0.204, 2.148], [9.314, 2.395, 10.885], [6.799, 10.082, 0.962], [1.293, 6.462, 8.543], [1.479, 0.49, 7.504], [0.968, 6.412, 0.441], [3.892, 7.277, 7.707], [0.635, 0.328, 2.46], [0.542, 8.745, 10.059], [0.842, 3.065, 0.592], [2.997, 5.997, 5.503], [6.804, 4.121, 1.431], [2.829, 0.41, 4.612], [4.326, 3.333, 9.223], [8.476, 10.192, 5.831], [7.981, 2.415, 5.515], [4.295, 2.908, 1.026], [2.66, 4.498, 2.965], [5.55, 2.937, 6.646], [9.571, 10.375, 8.244], [4.399, 5.682, 0.961], [5.246, 0.431, 9.942], [9.453, 7.403, 8.308], [5.1, 8.178, 10.897], [9.297, 1.609, 2.81], [9.362, 4.976, 1.429], [5.829, 5.562, 6.144], [9.063, 7.781, 10.971], [2.639, 2.938, 5.603], [7.149, 0.68, 7.779], [8.471, 7.493, 3.363], [1.141, 9.049, 7.448]], "Sr": [[7.904, 0.305, 10.1], [9.427, 5.38, 7.0], [3.609, 4.495, 7.369], [2.865, 1.552, 9.94], [4.906, 9.674, 8.083], [1.26, 9.201, 1.273], [2.36, 1.957, 2.742], [6.674, 1.123, 2.674], [2.971, 7.252, 10.178]]}}, "run_times": ["melt and quench on the learned potential PET-MAD-S 1.6 (with VASP's single points, to correct its pressure), 6 runs (97 to 104 atoms): 8,980 to 10,650 s each on 4 vCPUs (AMD EPYC).", "r²SCAN+rVV10 relaxation in VASP, 6 runs (97 to 104 atoms): 479 to 1,844 s each on 16 vCPUs (AMD EPYC, Intel Xeon).", "r²SCAN response to a field in VASP, 4 runs (97 to 104 atoms): 1,674 to 2,754 s each on 16 vCPUs (AMD EPYC).", "r²SCAN+rVV10 force constants in VASP, 4 runs (97 to 104 atoms): 634 to 1,679 s each on 16 vCPUs (AMD EPYC, Intel Xeon).", "r²SCAN+rVV10 elastic constants in VASP, 6 runs (97 to 104 atoms): 720 to 1,895 s each on 16 vCPUs (AMD EPYC, Intel Xeon).", "HSE06 levels in VASP, 4 runs (97 to 104 atoms): 220 to 410 s each on 16 vCPUs (AMD EPYC, Intel Xeon).", "r²SCAN optical spectrum in VASP, 4 runs (97 to 104 atoms): 808 to 1,064 s each on 16 vCPUs (AMD EPYC, Intel Xeon)."]}